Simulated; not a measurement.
{"formula": "Ag2Ni3F8", "space_group": "C2/m", "property": "magnetic ground state among collinear orders", "method": {"name": "r²SCAN+U (U = 2.4 eV on Ni)", "program": "dft", "known_error": "On oxides and halides with a U in our tests, it told rightly whether a magnet has a net moment or is an antiferromagnet in 158 of 184, missed measured ordered moments by 0.3 μB on average, and gave an order to 10 of 11 that really have none. Its competing phases and elements may have used one too. Put on one zero, their energies agreed within 0.13 meV per atom in nine of ten, but about one magnetic run in fifty ended in another state."}, "notes": ["The moments are spins alone, and a site's is that within a sphere whose radius is about 0.4 of its atom's shortest bond.", "A label such as Ni1 counts that element's sites, in the structure's order.", "In our tests on five chlorides and bromides, the gap in r²SCAN with a U was up to 1.5 eV too narrow. We have tested no fluoride, whose gap may be several eV too narrow."], "caution": "Some of these results are doubtful; see the notes after them.", "values": {"magnetic_order": "ferromagnetic", "kind_of_order_is_decided_in_this_method": false, "net_moment_μB_per_formula_unit": 6.0, "magnetisation_T": 0.4, "site_moments_μB": {"Ni1": 1.74, "Ni2": 1.74, "F1": 0.08, "F2": 0.07, "F3": 0.06}, "list_of_orders": [{"order": "spins opposed in none of the Ni2–Ni2 pairs at 2.98 Å, none of the Ni1–Ni2 pairs at 3.06 Å, all at 5.76 Å and all of the Ni2–Ni2 pairs at 5.78 Å", "energy_meV_per_magnetic_atom": -0.2}, {"order": "parallel spins", "energy_meV_per_magnetic_atom": 0}, {"order": "spins opposed in none of the Ni2–Ni2 pairs at 2.98 Å, half of the Ni1–Ni2 pairs at 3.06 Å, half at 5.76 Å and all of the Ni2–Ni2 pairs at 5.78 Å", "energy_meV_per_magnetic_atom": 0.4}, {"order": "spins opposed in all of the Ni2–Ni2 pairs at 2.98 Å, none of the Ni1–Ni2 pairs at 3.06 Å, half at 5.76 Å and half of the Ni2–Ni2 pairs at 5.78 Å", "energy_meV_per_magnetic_atom": 0.7}]}, "structure": {"cell": {"a": 11.56, "b": 6.119, "c": 5.25, "beta": 71.99}, "sites": [["Ag", "4i", 0.2733, 0, 0.1621], ["Ni", "2a", 0, 0, 0], ["Ni", "4h", 0, 0.2567, 0.5], ["F", "4i", 0.0946, 0, 0.5998], ["F", "4i", 0.3985, 0, 0.4399], ["F", "8j", 0.0989, 0.2242, 0.1148]], "relaxed_in": "r²SCAN+U (U = 2.4 eV on Ni)", "starting_structure": "a calculated one from the Alexandria database"}, "ground_state": {"method": "r²SCAN+U", "program": "dft", "energy_above_hull_meV_per_atom": 45}, "notes_on_the_results": {"notes": ["By their coarse meshes of k-points, the list's energies can be several meV off.", "The lowest orders that were compared lie within 1 meV per magnetic atom of each other, so in this method the crystal would order only below about 10 K, if at all, unless other pairs of spins couple more strongly.", "The crystal's relaxation moved far from the starting structure.", "The magnetic order is undecided, since the lowest states are too close to rank with confidence. One of them has opposed spins and no net moment, and the values are for another.", "No state is clearly lower than this one, of those found from 20 collinear starts. The list's distances and energies, per Ni, are from rougher runs with fewer k-points, on the structure relaxed from parallel spins. With the full k-points, and relaxed only where that promised a gain, the best other state lies 0.2 meV per Ni lower. That is so slight that parallel spins are shown by convention. The gap depends on the order: in r²SCAN+U and on the same k-points, another state, with opposed spins and no net moment, has a gap that is 0.11 eV wider. The list leaves out further states, from +0.4 up."]}}